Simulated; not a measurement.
{"title": "Diffusion of Ni through Hf, by vacancies", "series": ["Guests in Hf, on the host's site", "Ni in elemental metals, on the host's site"], "method": "Plane-wave PAW DFT in our DFT code, in a neutral periodic cell of the ideal crystal, of fixed size, at 0 K, with no zero-point energy or spin–orbit coupling. The learned potential PET-MAD-S 1.6 proposed starting structures, and gives none of the values. r²SCAN relaxed them with quicker settings: a 2×2×2 k-mesh, a smearing of 0.2 eV, coarser grids, larger cores for a host's late metals, and plane waves that fade out around 390 eV. r²SCAN's energies are single points at those structures, on a 5×5×5 mesh (interpolated from a coarser one) with that cutoff at 510 eV and a search for lower electronic and magnetic states, and are extrapolated from a smearing of 0.1 eV to none. PBEsol, RPBE and optB86b-vdW gave single points on the coarse mesh, with spin only where r²SCAN has moments and with those structures stretched to each one's own lattice, and take r²SCAN's correction for the mesh.", "search": "The potential found 8 forms and tried 47 paths between them. r²SCAN then made 9 relaxations, screened the saddles that could matter by single points, and made 5 climbing-image elastic bands, from bent starts. No saddle's vibrations were calculated. The search allows one vacancy, within 5.7 Å of the guest, and at most one host atom on a wrong site, so it leaves out clusters of vacancies. This is diffusion through the perfect lattice, while in a real film grain boundaries are often much faster.", "definitions": "The migration barrier is the highest saddle of the lowest path found on which the guest can travel without end, over the defect's lowest form. The pair has to travel as a whole, so the vacancy must also get round the guest, or leave it and come back. A binding energy is positive where the two attract. The activation energies are the highest saddle over the lone guest on its site, with and without the cost of making the vacancy, and hold at low temperature while few guests are paired. But where a vacancy costs less than the binding energy, most guests on these sites are paired in equilibrium, so the one with equilibrium vacancies counts from the pair, and equals the migration barrier. Clusters aren't allowed for. A guest that prefers another sort of site has to pay that difference too. A removed host atom joins the host. A relaxation volume is by how much the defect would swell the crystal at a fixed shape (which the bulk modulus also assumes), and directions are on the conventional cell's three axes.", "known_errors": "Against measurements, the main method's activation energies were 7% off on average (0.23 eV, and at worst 32% too low, for Pt in Pt) for self-diffusion in 9 metals, and 6% off on average (0.22 eV, and at worst 17% too high, for Al in Zr) for 14 solutes in Ni, W, Ti and Zr. Differences between guests in one host were off by 0.28 eV, which is 74% of their mean size, and 10 of the 11 over 0.3 eV had the right sign. That misses our mark for the differences. The barrier wasn't checked apart from the other terms. In tests, a final mesh 1.6 times as dense moved 9 barriers by 0.01 eV on average (0.4% of their size, and 0.03 eV at most), and 21 vacancies' formation energies by 0.03 eV on average (1.4% of their size, and 0.13 eV at most). Cells of twice the size moved 14 barriers by 0.09 eV on average (3.0% of their size, and 0.39 eV at most), and 12 vacancies' formation energies by 0.07 eV on average (2.3% of their size, and 0.29 eV at most). VASP in our DFT code's place moved 7 barriers by 0.01 eV on average (0.3% of their size, and 0.02 eV at most), and 4 vacancies' formation energies by 0.01 eV on average (0.3% of their size, and 0.02 eV at most). The search can miss a lower path or form. Of 53 routes that a test searched again, twice as hard and with other potentials, 4 ended with a saddle or a resting form over 0.1 eV lower, and 2 with one that much higher, by up to 23% of the barrier. Binding energies are less sure in proportion. The denser mesh moved 7 of them by 0.03 eV on average (9% of their size, and 0.06 eV at most), and the larger cells moved 10 by 0.04 eV (10%, and 0.14 eV at most).", "host": {"name": "Hf", "structure": "hexagonal close-packed", "space_group": "P6_3/mmc (194)", "r²SCAN lattice constants, Å": [3.199, 3.199, 5.047], "r²SCAN bulk modulus, GPa": 110, "supercell": "96 sites, at least 12.79 Å from their images"}, "values": {"migration barrier, eV": {"r²SCAN": 0.74, "PBEsol": 0.71, "RPBE": 0.64, "optB86b-vdW": 0.66}, "vacancy's formation energy, eV": {"r²SCAN": 2.52, "PBEsol": 2.35, "RPBE": 2.24, "optB86b-vdW": 2.32}, "activation energy with equilibrium vacancies, eV": {"r²SCAN": 3.14, "PBEsol": 2.97, "RPBE": 2.78, "optB86b-vdW": 2.9}, "binding energy of the lowest pair, eV": {"r²SCAN": 0.12, "PBEsol": 0.09, "RPBE": 0.11, "optB86b-vdW": 0.09}, "activation energy at a fixed concentration of vacancies, eV": {"r²SCAN": 0.62, "PBEsol": 0.62, "RPBE": 0.53, "optB86b-vdW": 0.58}, "r²SCAN binding energy of a pair 5.5 Å apart, partly with the quicker settings, eV": 0.0, "the path's highest hop that moves the guest": {"in which": "the guest moves 4.48 Å", "its top over the lowest pair, eV": {"r²SCAN": 0.74, "PBEsol": 0.71, "RPBE": 0.64, "optB86b-vdW": 0.67}}, "directions": "That barrier is for travel within the (0 0 1) plane or any equivalent. A vacancy that goes further than 5.7 Å from the guest wasn't tried, and might open more directions at that barrier.", "migration barrier in all three dimensions (an upper bound), eV": {"r²SCAN": 0.85, "PBEsol": 0.78, "RPBE": 0.73, "optB86b-vdW": 0.72}, "agreement": "r²SCAN, PBEsol, RPBE and optB86b-vdW put the migration barrier from 0.64 to 0.74 eV, a spread of 14% of r²SCAN's value."}, "rates": {"about": "Each is log₁₀ of a rate in s⁻¹, as ν exp(−E/kT) with that functional's energy. ν is 1.7 THz, the frequency in a sine-shaped well of the limiting hop's r²SCAN height, length and mass. That leaves out the entropy and the number of equivalent hops, which can add two or more decades, and an error of 0.1 eV is 0.75 decades at 400 °C.", "one pair's passages over the highest saddle": {"100 °C": {"r²SCAN": 2.3, "PBEsol": 2.7, "RPBE": 3.6, "optB86b-vdW": 3.3}, "400 °C": {"r²SCAN": 6.7, "PBEsol": 6.9, "RPBE": 7.5, "optB86b-vdW": 7.3}, "800 °C": {"r²SCAN": 8.8, "PBEsol": 8.9, "RPBE": 9.2, "optB86b-vdW": 9.1}}, "one guest atom's, with equilibrium vacancies": {"100 °C": {"r²SCAN": -30.2, "PBEsol": -27.9, "RPBE": -25.3, "optB86b-vdW": -26.9}, "400 °C": {"r²SCAN": -11.3, "PBEsol": -10.0, "RPBE": -8.5, "optB86b-vdW": -9.4}, "800 °C": {"r²SCAN": -2.5, "PBEsol": -1.7, "RPBE": -0.8, "optB86b-vdW": -1.4}}}, "the lowest form, in r²SCAN": {"form": "The guest lies off the sites, 0.71 Å from the nearest. Empty sites: Hf (0.7 Å from the guest), Hf (3.8 Å from the guest).", "guest's nearest atoms' distances, Å": {"Hf": [2.6, 2.63, 2.9, 2.91, 3.02, 3.02, 3.17, 3.17]}, "guest's moment, μB": 0.0, "relaxation volume, Å³": -17.2, "atoms around the guest (x y z from it, Å)": "Hf -2.59 -0.29 0.00; Hf -0.99 2.43 0.00; Hf -0.91 -1.23 -2.47; Hf -0.91 -1.23 2.48; Hf 0.65 1.51 -2.52; Hf 0.65 1.51 2.53; Hf 2.21 2.26 0.00; Hf -0.86 -3.05 0.00; Hf 2.20 -1.18 -2.43; Hf 2.20 -1.18 2.43"}, "the highest saddle, in r²SCAN": {"on a hop in which": "the guest moves 4.48 Å", "guest's nearest atoms' distances, Å": {"Hf": [2.48, 2.6, 2.99, 2.99, 3.02, 3.12]}, "guest's moment, μB": 0.0, "relaxation volume, Å³": -16.1, "atoms around the guest (x y z from it, Å)": "Hf -0.01 2.46 0.36; Hf 0.00 -1.34 -2.23; Hf 1.58 1.39 -2.12; Hf -1.59 1.39 -2.12; Hf 0.00 -1.28 2.74; Hf -0.01 -3.10 0.29; Hf 1.60 1.46 2.82; Hf -1.61 1.46 2.82"}, "path": {"about": "Energies here are r²SCAN's with the quicker settings, over form A, which is the lowest with the final ones. These hops can be repeated without end, and each round advances the guest by 2.77 Å along [1 2 0] on average.", "forms": {"A": {"energy, eV": 0.0, "form": "The guest lies off the sites, 0.71 Å from the nearest. Empty sites: Hf (0.7 Å from the guest), Hf (3.8 Å from the guest)."}, "B": {"energy, eV": -0.01, "form": "The guest is on a site of Hf, 0.66 Å from its centre. Empty site: Hf (3.7 Å from the guest)."}}, "hops": [{"from": "B", "to": "A", "in which": "an atom of Hf moves 2.96 Å", "top, eV": 0.32}, {"from": "A", "to": "A", "in which": "an atom of Hf moves 2.89 Å and the guest moves 1.18 Å", "top, eV": 0.32}, {"from": "A", "to": "A", "in which": "the guest moves 4.48 Å", "top, eV": 0.71}, {"from": "A", "to": "B", "in which": "an atom of Hf moves 2.96 Å", "top, eV": 0.32}]}, "run_times": ["r²SCAN relaxation of the perfect supercell, in our DFT code (96 atoms): 105 s on 16 vCPUs (AMD EPYC).", "r²SCAN single points at the full cutoff, on the fine mesh with a search for lower electronic states, and on the coarse mesh, in our DFT code, 8 runs (95 to 96 atoms): 1,348 to 6,654 s each on 32 vCPUs (AMD EPYC, Intel Xeon).", "single points in PBEsol, RPBE, optB86b-vdW, in our DFT code, 4 runs (95 to 96 atoms): 371 to 4,647 s each on 8 vCPUs (AMD EPYC, AMD EPYC 9755).", "relaxations of a reference crystal or molecule in each functional, in our DFT code, 4 runs (1 to 2 atoms): 7 to 22 s each on 8 vCPUs (AMD EPYC).", "a search for forms and paths with the learned potential PET-MAD-S 1.6, which only proposes structures (95 atoms): 484 s on 8 vCPUs (AMD EPYC).", "a stretch of the search for the lowest path, which is many r²SCAN relaxations and elastic bands, in our DFT code, 5 runs (95 atoms): 2 to 4,729 s each on 16 vCPUs (AMD EPYC, Intel Xeon).", "a search for single sites' forms with the learned potential PET-MAD-S 1.6, which only proposes structures, 2 runs (95 to 96 atoms): 82 to 109 s each on 4 vCPUs (AMD EPYC).", "r²SCAN relaxations of one site, in our DFT code, 2 runs (95 to 96 atoms): 364 to 2,622 s each on 8 vCPUs (AMD EPYC, Intel Xeon)."]}